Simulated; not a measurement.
{"formula": "Ba4Pt2Ag5", "space_group": "P2/m", "property": "optical response and colour of a metal", "method": {"name": "r²SCAN", "program": "dft", "known_error": "In our tests on 21 metals, its reflectance near 633 nm missed the measured one by 4 percentage points in the median, but by 19 to 28 in copper, TiN and AuAl₂, and in an earlier test by 38 in VN."}, "notes": ["The spectrum is that of independent particles, without local fields or spin–orbit coupling. The free electrons' damping isn't calculated, but taken as 0.1 eV. The transitions between bands are smeared by 0.1 eV, and their lifetimes, which would smooth peaks and dips, are left out.", "A reflectance is a flat surface's at normal incidence, and the colour is that of its mirror reflection in daylight. They and ε are means over polarisations. The film is free-standing and has that mean ε, and the sunlight is AM1.5G. The sphere is far smaller than the wavelength, and a value for a range is a mean over photon energy.", "r²SCAN puts the filled d bands of Ag too high, so any transitions from them begin too low, in a true metal by some tenths of an eV.", "The lowest plasmon is taken as the first energy at which ε₁ rises through zero with an ε₂ under 2, or under 5 if that zero is sharp."], "values": {"unscreened_plasma_energy_of_free_electrons_eV": 2.79, "least_unscreened_plasma_energy_over_polarisations_eV": 2.69, "polarisation_of_plasmon_and_onset": "none, as they are those of the mean ε", "lowest_plasmon_eV": null, "interband_onset_eV": null, "reflectance_percent": {"450 nm": 44, "550 nm": 43, "633 nm": 46, "650 nm": 46}, "permittivity_at_633_nm": {"ε1": -0.57, "ε2": 11}, "interband_ε2": {"0.5 eV": 33, "0.75 eV": 32, "1 eV": 17, "1.25 eV": 17, "1.5 eV": 15, "2 eV": 11, "3 eV": 7.5, "5 eV": 4.4}, "plasmonic_quality_−ε1/ε2_at_633_nm": 0.05, "colour_CIELAB": {"L*": 72, "a*": 2, "b*": 0, "C*": 2}, "sunlight_absorbed_by_an_opaque_piece_percent": 52, "daylight_through_a_10_nm_film_percent": 40, "width_of_hyperbolic_range_eV": 0.0, "absorption_of_a_small_sphere_in_water_um2_per_um3": {"400 to 700 nm": 22, "700 to 1350 nm": 8.2}, "mean_interband_ε2_from_800_to_2500_nm": 23}, "structure": {"cell": {"a": 7.74, "b": 4.493, "c": 9.314, "beta": 92.16}, "sites": [["Ba", "2m", 0.2615, 0, 0.3879], ["Ba", "2m", 0.2843, 0, 0.8489], ["Pt", "2n", 0.4378, 0.5, 0.6329], ["Ag", "1b", 0, 0.5, 0], ["Ag", "2n", 0.0786, 0.5, 0.6362], ["Ag", "2n", 0.3501, 0.5, 0.1202]], "relaxed_in": "r²SCAN", "starting_structure": "a calculated one from the Alexandria database"}, "ground_state": {"method": "r²SCAN", "program": "dft", "energy_above_hull_meV_per_atom": 84, "magnetic_order": "none"}, "notes_on_the_results": {"notes": ["The free electrons' plasma energy is 2.79 eV (2.9 at 46° from a, 2.7 at 43° from c and 2.7 along b). The mean ε₁ first rises through zero at 0.48 eV, but with an ε₂ of 38 that is too damped to count as a plasmon. The mean ε has no plasmon up to 21 eV.", "Up to 8 eV, the mean ε₂ of the transitions between bands has a local peak of 41 at 0.6 eV. It is already over 1 at 0.3 eV, the lowest energy that is looked at, so no onset is given.", "At 633 nm, by axis, ε is −5.5 + 12i at 43° from a, −1.3 + 16i at 41° from c and 5.1 + 6.7i along b. Depending on the polarisation, the reflectance runs from 29 to 57%, a contrast of 28 points.", "The absorption of a small sphere of it in water has no strong, clear peak between 0.5 and 5 eV, but rises to 80 μm² per μm³ by 5 eV. The sphere's plasmon needs ε₁ near −3.5 and a small ε₂.", "From 1.02 eV to 4.87 eV, ε₁ is negative for one polarisation and positive for another, and that is the widest of several such stretches. But to count as hyperbolic it has to be larger in size than ε₂ in both, and no such range is 0.05 eV wide. Within that stretch it comes nearest at 1.84 eV, where ε is −6.8 + 13i at 46° from a and 4.8 + 6.8i along b."]}, "run_times": {"this_property": ["r²SCAN single point with independent-particle optics (11 atoms, 192 k-points, 96-point k-mesh for the optics, 205 bands, k·p interpolation between the k-points): 46 s on 16 vCPUs (AMD EPYC)."]}}